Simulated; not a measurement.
{"formula": "Eu2Si5N8", "space_group": "Pmn2_1", "property": "refractive index and optical absorption", "method": {"name": "r²SCAN by independent particles, moved to HSE06's gap, without excitons, local fields, phonons or spin–orbit coupling", "program": "dft", "known_error": "We have no test on magnets, and in our tests on 54 other crystals with direct gaps over 1.2 eV, it missed the refractive index measured below the gap by 3% on average."}, "notes": ["The onsets share the error of HSE06's gap. In our tests on three rock-salt chalcogenides of divalent europium, HSE06's gap was 1 to 1.5 eV narrower than the measured one, and we have no test on its other compounds.", "The remaining notes are on the crystal's structure and ground state.", "r²SCAN can make the volume of a compound of divalent Eu 5% too small.", "r²SCAN puts europium's filled 4f states too high, so the real gap may be much wider than r²SCAN's.", "r²SCAN can choose the wrong magnetic order, or give one to a crystal that really has none."], "caution": "Some of these results are doubtful; see the notes after them.", "structure": {"cell": {"a": 5.696, "b": 6.81, "c": 9.323}, "sites": [["Eu", "2a", 0, 0.1123, 0], ["Eu", "2a", 0, 0.1235, 0.362], ["Si", "2a", 0, 0.5797, 0.905], ["Si", "2a", 0, 0.5978, 0.463], ["Si", "2a", 0, 0.9451, 0.6879], ["Si", "4b", 0.2482, 0.6664, 0.1826], ["N", "2a", 0, 0.4143, 0.5925], ["N", "2a", 0, 0.5749, 0.0938], ["N", "2a", 0, 0.8105, 0.8443], ["N", "2a", 0, 0.8274, 0.5257], ["N", "4b", 0.2486, 0.0867, 0.6943], ["N", "4b", 0.2496, 0.556, 0.3545]], "relaxed_in": "r²SCAN", "starting_structure": "a measured one from the Crystallography Open Database"}, "values": {"refractive_index_at_long_wavelengths": 2.12, "electronic_permittivity": 4.5, "refractive_index_at_589_nm": 2.24, "refractive_index_at_589_nm_by_polarisation": {"along a": 2.24, "along b": 2.16, "along c": 2.32}, "birefringence_at_long_wavelengths": 0.082, "birefringence_at_589_nm": 0.161, "abbe_number": null, "onset_of_direct_absorption_at_1_per_μm_eV": 2.55, "onset_above_band_gap_eV": 0.06, "onset_of_direct_absorption_at_10_per_μm_eV": 2.84, "direct_absorption_at_589_nm_per_μm": 0, "efficiency_of_an_ideal_solar_cell_0.5_μm_thick_by_direct_absorption_percent": 11.2}, "ground_state": {"method": "r²SCAN", "program": "dft", "energy_above_hull_meV_per_atom": 0, "magnetic_order": "ferromagnetic", "kind_of_order_is_decided_in_this_method": false}, "notes_on_the_results": {"notes": ["Every transition is moved up by 1.89 eV, which makes the least direct gap 2.51 eV, as in HSE06. That is also its band gap, to within 0.02 eV.", "The transition across r²SCAN's least direct gap, at Γ, is forbidden or nearly so: its Kane energy 2|p|²/m is under 0.01 eV. No transition at that point up to 3.0 eV higher has a mean Kane energy of 1 eV.", "Up to 10 eV, the mean ε₂, smoothed, has peaks of 2.4 at 3.2 eV, 0.89 at 4.1 eV and 0.89 at 5.0 eV.", "The mean index rises by 0.2406 from 656 to 486 nm, for an Abbe number of 5.1, which doesn't count, since the crystal absorbs at or near those wavelengths.", "Sunlight (AM1.5G) offers 6.3 mA/cm² above the band gap of 2.49 eV, of which a film 500 nm thick on a mirror, with no reflection at its front, absorbs 5.6. With only the radiative loss of a perfect absorber with that gap, a film's efficiency would be 11.2%. That is as uncertain as the absorption near the edge.", "The shift exceeds the gap that it corrects, so the strength of the absorption near the edge is uncertain. Where that absorption is strong, the index is uncertain too, even at long wavelengths. In a magnet one shift for all transitions is crude, and those within an ion's own shell, which colour many such crystals, are missing. r²SCAN misplaces the f levels of Eu, so the transitions from or to them are unreliable.", "The remaining notes are on the crystal's structure and ground state.", "The magnetic order is undecided, since the lowest states are too close to rank with confidence."]}, "run_times": {"this_property": ["HSE06 single point with band energies (30 atoms, 24 k-points, bands at 6 k-points, spin-polarised): 98 s on 16 vCPUs (AMD EPYC).", "r²SCAN single point with independent-particle optics, 2 runs (30 atoms, 120 k-points, spin-polarised): 1.7 min (1 k-point for the optics, 86 empty bands) and 22 min (130 empty bands) on 16 vCPUs (AMD EPYC).", "Together these used 6.7 vCPU-hours."]}}